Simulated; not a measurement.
{"formula": "K2ThSeS2", "space_group": "C2/m", "property": "point defect", "of": {"defect": "S on Se's site"}, "method": {"name": "HSE06 supercell at one k-point, with the atoms held where r²SCAN+rVV10 left them after a search in PBEsol, and corrected for its size", "program": "VASP 6.6.1, with our DFT code for the band gap and the permittivities, and pydefect 0.10.1 for the correction"}, "notes": ["Charges from +2 to −2 were calculated, in a supercell of 48 atoms whose images lie 11.7 Å apart. There, at one mean-value k-point, away from Γ, VASP relaxed 16 defect structures with PBEsol, and then, with r²SCAN+rVV10, the best at each charge that the defect held. A relaxation stops, often at its first step in the second functional, once it is predicted to gain under 4 meV more in the first or 8 meV in the second, and that gain is counted. One that runs out of steps may have up to 50 meV left. The size correction (after Kumagai and Oba) uses a static permittivity of 7.9 to 12.6 by axis.", "An electron that might trap itself beside it wasn't sought. Only the nearest neighbours are listed, so longer bonds may be left out.", "The remaining notes are on the crystal's structure and ground state.", "The gap in r²SCAN+rVV10 is typically 20 to 30% too narrow, by our tests."], "caution": "Some of these results are doubtful; see the notes after them.", "structure": {"cell": {"a": 7.461, "b": 12.997, "c": 7.827, "beta": 109.2}, "sites": [["K", "2a", 0, 0, 0], ["K", "2d", 0, 0.5, 0.5], ["K", "4g", 0, 0.3378, 0], ["Th", "4h", 0, 0.1721, 0.5], ["Se", "4i", 0.2124, 0, 0.7196], ["S", "8j", 0.2424, 0.1845, 0.291]], "relaxed_in": "r²SCAN+rVV10", "starting_structure": "a calculated one, made by putting other elements into a structure from the Materials Project or the Crystallography Open Database and relaxing it with the learned potential PET-OMat"}, "values": {"host_band_gap_eV": 3.66, "stable_charges": null, "transition_levels": [{"charges": "+2/0", "above_valence_band_eV": null, "below_conduction_band_eV": null}]}, "ground_state": {"method": "r²SCAN+rVV10", "program": "our DFT code", "energy_above_hull_meV_per_atom": 6, "magnetic_order": "none"}, "notes_on_the_results": {"notes": ["VASP then ran HSE06 on three of the defect's structures and on the perfect cell, with the atoms held. Those are the states that were stable in r²SCAN or might become so, and the hybrid hasn't tested any other charge. The valence-band top is the perfect cell's highest level, moved by r²SCAN's step from its k-point to the true top, and the gap of 3.7 eV is HSE06's by our DFT code. These values leave out spin–orbit coupling, which narrows the ground state's gap by 0.06 eV.", "The study in r²SCAN has these doubts. A hole traps itself beside it by 0.34 eV, and in the perfect crystal by 0.43 eV, so the defect hardly binds it, and the energy and levels at a charge of +1 aren't counted. The hybrid ran only on its structures, so a level beside a charge of +1 isn't settled here either.", "As the Fermi level rises through the gap, the defect's charge seems to go from +2 to 0. (+2/0) isn't settled, and came out 0.38 eV above the valence-band top and 3.28 eV below the conduction-band bottom. It takes more than one electron at once (negative U), and there the charge +1 lies 0.37 eV higher. No negative state was found to be stable in the gap.", "Counting from the valence-band top, the study from r²SCAN+rVV10's energies, in the same gap, has (+1/0) at 0.34 eV. That study's energy at a charge of +1 isn't plain r²SCAN's, whose self-interaction tends to spread a carrier. The trapped hole's energy is taken from its orbital, as calculated in the same structure without that carrier. Not all of that study's levels are settled.", "At a charge of 0, it has 2 Th at 2.82 Å and 4 K at 3.07 to 3.32 Å, where Se had 2 Th at 2.95 Å and 4 K at 3.10 to 3.28 Å. At a charge of +2, it has 2 Th at 2.77 to 2.83 Å and 4 K at 3.03 to 3.35 Å, where Se had 2 Th at 2.95 Å and 4 K at 3.10 to 3.28 Å, and 2 S atoms have moved 0.7 to 0.8 Å off their sites, and two S have formed a bond of 2.14 Å.", "With self-interaction taken out, the study in r²SCAN traps a hole 0.34 eV from the valence-band top, at a charge of +1. Methods can differ by half an eV or more on such a carrier, even on one structure.", "Much of the conduction-band bottom lies on Th, whose 5f levels r²SCAN+rVV10 misplaces, so the defect's levels are less sure than usual.", "HSE06 often makes so wide a gap too narrow, by a few tenths of an eV or, in the widest, by over 2 eV, so levels may lie further from one edge or both than is given, and one just inside the true gap may be missed."], "on_the_method": {"known_error": "This sort of defect wasn't checked systematically, but donors' levels deeper than 0.1 eV were 0.3 eV from measured ones on average, and anion vacancies' 0.5 eV."}}, "run_times": {"this_property": ["Our DFT code, r²SCAN single point, 2 runs (12 atoms): 9 s (3×3×3 k-mesh) and 28 s (108 k-points) on 4 vCPUs (Intel Xeon).", "Our DFT code, r²SCAN single point with band energies (12 atoms, 3×3×3 k-mesh, bands at 69 k-points): 14 s on 16 vCPUs (Intel Xeon).", "Our DFT code, r²SCAN single point with band energies, 2 runs (12 atoms): 16 s (3×3×3 k-mesh, bands at 10 k-points) and 23 s (4×4×4 k-mesh, bands at 4 k-points) on 4 vCPUs (Intel Xeon).", "Our DFT code, HSE06 single point with band energies (12 atoms, 20 k-points, bands at 1 k-point): 59 s on 16 vCPUs (Intel Xeon).", "Our DFT code, r²SCAN DFPT Γ-point phonons, permittivity and Born charges with their ground state (12 atoms, 3×3×3 k-mesh, further k-points of its own for the field's response): 19 s on 16 vCPUs (AMD EPYC).", "pydefect, finite-size charge corrections, 23 runs: 2 to 4 s each on 4 vCPUs, summing to 63 s.", "Its runs, timed or not, include those on the perfect crystal, and the semilocal search for the defect's structures."]}}